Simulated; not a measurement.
{"formula": "MgBeSe2", "space_group": "I-42d", "property": "Seebeck coefficient against doping and temperature", "of": {"carriers": "electrons"}, "method": {"name": "Boltzmann equation at a constant relaxation time, on HSE06's bands with spin–orbit coupling, as our own script fitted them to its levels and r²SCAN's", "program": "The DFT code and BoltzTraP2 26.3.1", "known_error": "In our only tests with gaps over 1 eV in r²SCAN, on three oxides and TiCoSb, whose gaps reach 2.2 eV, it fell short of all 14 measured coefficients, typically by a third."}, "notes": ["BoltzTraP2 interpolated the bands from 142 k-points that symmetry leaves distinct, and misses further points near the edges by about 1 meV.", "Each mass is that of one parabolic band with as many electrons and the same conductivity or Seebeck coefficient.", "The values without an axis are for grains of all orientations side by side.", "While one sign of carrier conducts, the coefficient depends on how the relaxation time changes with energy, and not on its length. The second set of values has scattering in proportion to the density of states, which in doped crystals missed measurements by more, nearly always falling short, and sometimes had the wrong sign.", "Doping only moves the Fermi level in the static crystal's bands, which is crude at 10²¹ per cm³. Phonon drag and polarons are left out, and whether the crystal can be so doped or so heated isn't calculated.", "The remaining notes are on the crystal's structure and ground state.", "The gap in r²SCAN is typically 20 to 30% too narrow, by our tests."], "caution": "Some of these results are doubtful; see the notes after them.", "structure": {"cell": {"a": 5.644, "c": 10.715}, "sites": [["Mg", "4a", 0, 0, 0], ["Be", "4b", 0, 0, 0.5], ["Se", "8d", 0.2962, 0.25, 0.125]], "relaxed_in": "r²SCAN", "starting_structure": "a calculated one from the Alexandria database"}, "values": {"net_doping_per_cm3": [1e+18, 1e+19, 1e+20, 1e+21], "seebeck_coefficient_microvolt_per_K": {"300 K": [-369, -182, -53, null], "600 K": [-461, -267, -108, null], "900 K": [-527, -332, -165, null]}, "seebeck_coefficient_with_scattering_by_density_of_states_microvolt_per_K": {"300 K": [-320, -142, -32, null], "600 K": [-410, -218, -61, null], "900 K": [-460, -265, -89, null]}, "seebeck_coefficient_by_axis_microvolt_per_K": {"a": {"300 K": [-369, -182, -53, null], "600 K": [-460, -266, -105, null], "900 K": [-522, -327, -158, null]}, "c": {"300 K": [-371, -184, -55, null], "600 K": [-465, -271, -115, null], "900 K": [-538, -343, -181, null]}}, "conductivity_over_relaxation_time_1e18_per_ohm_m_s": {"300 K": [0.074, 0.73, 6.9, null], "600 K": [0.072, 0.71, 6.8, null], "900 K": [0.07, 0.69, 6.7, null]}, "conductivity_over_relaxation_time_by_axis_1e18_per_ohm_m_s": {"a": {"300 K": [0.081, 0.81, 7.6, null], "600 K": [0.079, 0.78, 7.4, null], "900 K": [0.075, 0.75, 7.1, null]}, "c": {"300 K": [0.058, 0.58, 5.7, null], "600 K": [0.058, 0.58, 5.7, null], "900 K": [0.058, 0.58, 5.8, null]}}, "fermi_level_above_the_conduction_band_bottom_eV": {"300 K": [-0.04, 0.03, 0.2, null], "600 K": [-0.15, -0.02, 0.18, null], "900 K": [-0.27, -0.08, 0.15, null]}, "conductivity_mass_in_electron_masses": {"300 K": [0.38, 0.39, 0.41, null], "600 K": [0.39, 0.39, 0.41, null], "900 K": [0.4, 0.41, 0.42, null]}, "seebeck_mass_in_electron_masses": {"300 K": [0.38, 0.38, 0.39, null], "600 K": [0.39, 0.39, 0.42, null], "900 K": [0.43, 0.44, 0.5, null]}, "highest_power_factor_over_relaxation_time_1e10_W_per_m_K2_s": {"300 K": 7.2, "600 K": 23, "900 K": 43}, "doping_at_that_power_factor_per_cm3": {"300 K": 6e+20, "600 K": 7e+20, "900 K": 7e+20}, "seebeck_coefficient_at_that_power_factor_microvolt_per_K": {"300 K": -44, "600 K": -75, "900 K": -97}, "with_a_coefficient_of_at_least_100_microvolt_per_K": {"highest_power_factor_over_relaxation_time_1e10_W_per_m_K2_s": {"300 K": 2.6, "600 K": 8.1, "900 K": 42}, "doping_at_that_power_factor_per_cm3": {"300 K": 2e+19, "600 K": 1e+20, "900 K": 7e+20}, "seebeck_coefficient_at_that_power_factor_microvolt_per_K": {"300 K": -129, "600 K": -101, "900 K": -101}}, "gap_of_these_bands_eV": 3.52}, "ground_state": {"method": "r²SCAN", "program": "dft", "energy_above_hull_meV_per_atom": 44, "magnetic_order": "none"}, "notes_on_the_results": {"notes": ["The bands are r²SCAN's, corrected by a fit to HSE06's own levels at 44 k-points. Near the edges the fit misses a point that is left out of it by about 1 meV, on average.", "The bands have a gap of 3.52 eV, against a gap of 3.15 eV in r²SCAN with spin–orbit coupling.", "Within 0.3 eV of their bottom, the conduction bands have minima at Γ (one valley).", "A null Seebeck coefficient at one doping is where the Fermi level would lie over 0.5 eV beyond the gap, which wasn't calculated.", "The highest power factor is sought among the dopings of 10¹⁷ to 10²¹ per cm³ that give the coefficient the carriers' own sign, and leave the Fermi level within 0.5 eV of the gap. At 600 and 900 K it is still rising at one of those limits. At 300, 600 and 900 K its coefficient is under 100 μV/K in size, so the carriers' own conduction of heat would leave a poor thermoelectric."]}, "run_times": {"this_property": ["r²SCAN+SOC single point with band energies, 3 runs (8 atoms, 75 k-points): from 12 s (bands at 30 k-points) to 20 s (bands at 79 k-points) on 16 vCPUs (AMD EPYC), summing to 49 s.", "r²SCAN+SOC single point with band energies (8 atoms, 75 k-points, bands at 6 k-points): 18 s on 4 vCPUs (AMD EPYC).", "Gaussian-process model of a hybrid's correction to the bands, 3 runs: 1 to 2 s each on 4 vCPUs (AMD EPYC), summing to 5 s.", "HSE06+SOC single point with band energies, 2 runs (8 atoms, 3×3×3 k-mesh, light settings): 87 s (bands at 17 k-points) and 1.7 min (bands at 21 k-points) on 16 vCPUs (AMD EPYC).", "BoltzTraP2, band interpolation and Boltzmann transport (8 atoms, 16 bands, 142 irreducible k-points): 7 s on 4 vCPUs (AMD EPYC).", "BoltzTraP2, band interpolation and search for valleys (8 atoms, 16 bands, 142 irreducible k-points): 3 s on 4 vCPUs (AMD EPYC).", "Together these used 65 vCPU-minutes."]}}